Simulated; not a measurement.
{"formula": "HfPdSn", "space_group": "F-43m", "property": "an error bar on a formation energy", "method": {"name": "BEEF-vdW's ensemble, starting from the crystal as relaxed in r²SCAN", "program": "VASP 6.6.1", "settings": {"compare": "elements"}, "run_in": "BEEF-vdW", "as_run": ["Energies in BEEF-vdW, by VASP. Each spread is one standard deviation over its ensemble of functionals, with the structures and densities held.", "The crystal was relaxed again in BEEF-vdW, without spin, as its ground state had no moments, and its volume grew by 3.0%."], "by_quantity": ["formation energy: BEEF-vdW, with its ensemble's spread"], "in_general": "The crystal, its elements and competing phases are relaxed in BEEF-vdW, a trained functional with an ensemble of variants (Wellendorff et al., 2012). Of our 124 nonmagnetic compounds, 65% had a measured enthalpy within one spread. BEEF-vdW's formation enthalpies were 0.18 eV per atom too shallow for insulators, 0.12 for carbides, nitrides and borides, and about right for intermetallics. The spread misses errors that all variants share, as in NiO. VASP gives the energies, their parts, forces and stresses, and ASE makes the ensemble's members from the parts. Our own scripts step the structures to their minima, take differences between phases, and work out the members' spread and shares."}, "notes": ["Energies in BEEF-vdW, by VASP. Each spread is one standard deviation over its ensemble of functionals, with the structures and densities held.", "It wasn't set against any competing phase."], "structure": {"cell": {"a": 6.323}, "sites": [["Hf", "4a", 0, 0, 0], ["Pd", "4c", 0.25, 0.25, 0.25], ["Sn", "4b", 0.5, 0.5, 0.5]], "relaxed_in": "r²SCAN", "starting_structure": "a measured one from the Crystallography Open Database"}, "values": {"formation_energy_in_BEEF-vdW_in_eV_per_atom": -0.605, "spread_of_the_formation_energy_over_BEEF-vdW's_ensemble_in_eV_per_atom": 0.167}, "notes_on_the_results": {"notes": ["The crystal was relaxed again in BEEF-vdW, without spin, as its ground state had no moments, and its volume grew by 3.0%.", "Formation energy: −0.605 eV per atom, with a spread of 0.167, from hcp Hf (space group P6_3/mmc), fcc Pd (space group Fm-3m, ferromagnetic in BEEF-vdW, unlike the real metal) and grey Sn (space group Fd-3m)."], "on_the_method": {"uncertainty_of_the_calculation": {"formation energy": "0.17 eV per atom"}}}, "run_times": {"this_calculation": ["VASP, BEEF-vdW single point, 3 runs (3 atoms): from 15 s (4×4×4 k-mesh, light settings) to 26 s (8×8×8 k-mesh) on 16 vCPUs (AMD EPYC), summing to 63 s.", "The learned potential PET-OMat, finite-difference Hessian to precondition DFT's relaxation (3 atoms): 7 s on 4 vCPUs (AMD EPYC).", "VASP, BEEF-vdW relaxation (3 atoms, 6×6×6 k-mesh, 3 steps): 43 s on 16 vCPUs (AMD EPYC).", "VASP, BEEF-vdW single point with its error ensemble, 4 runs: from 30 s (2 atoms, 11×11×11 k-mesh) to 77 s (2 atoms, 3,179 k-points) on 16 vCPUs (AMD EPYC), summing to 3.2 min.", "Together these used 80 vCPU-minutes."]}}